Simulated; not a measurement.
{"formula": "FeSbSe", "space_group": "P2_1/c", "property": "point defect", "of": {"defect": "Cl on Se's site"}, "method": {"name": "HSE06 supercell at one k-point, with the atoms held where r²SCAN left them after a search in PBEsol, and corrected for its size", "program": "VASP 6.6.1, with our DFT code for the band gap and the permittivities, and pydefect 0.10.1 for the correction", "known_error": "Twenty donors' levels were 0.13 eV from measured ones on average, but the eight deeper than 0.1 eV were 0.3 off and the worst 1.2."}, "notes": ["Charges from +1 to −1 were calculated, in a supercell of 72 atoms whose images lie 11.5 Å apart. There, at one mean-value k-point, away from Γ, VASP relaxed nine defect structures with PBEsol, and then, with r²SCAN, the best at each charge that the defect held. A relaxation stops, often at its first step in the second functional, once it is predicted to gain under 4 meV more in the first or 8 meV in the second, and that gain is counted. One that runs out of steps may have up to 50 meV left. The size correction (after Kumagai and Oba) uses a static permittivity of 34 to 36 by axis.", "VASP then ran HSE06 on three of the defect's structures and on the perfect cell, with the atoms held. Those are the states that were stable in r²SCAN or might become so, and the hybrid hasn't tested any other charge. The valence-band top is the perfect cell's highest level, moved by r²SCAN's step from its k-point to the true top, and the gap of 1.2 eV is HSE06's by our DFT code. These values leave out spin–orbit coupling, which hardly changes the ground state's gap."], "caution": "Some of these results are doubtful; see the notes after them.", "structure": {"cell": {"a": 6.205, "b": 6.099, "c": 6.211, "beta": 113.35}, "sites": [["Fe", "4e", 0.2096, 0.0089, 0.202], ["Sb", "4e", 0.3569, 0.638, 0.1248], ["Se", "4e", 0.1461, 0.1376, 0.8278]], "relaxed_in": "r²SCAN", "starting_structure": "a calculated one from the Materials Project"}, "values": {"stable_charges": null, "transition_levels": null}, "ground_state": {"method": "r²SCAN", "program": "our DFT code", "energy_above_hull_meV_per_atom": 137, "magnetic_order": "none"}, "notes_on_the_results": {"notes": ["Its levels in HSE06 aren't settled, since not every run finished soundly.", "Counting from the valence-band top, the study from r²SCAN's energies, in the same gap, has (+1/0) at 0.59 eV.", "These further numbers aren't settled. By HSE06's own states, at +1 and −1, (+1/−1) lies 0.53 eV above the valence-band top.", "The remaining notes are on the crystal's structure and ground state.", "Without spin–orbit coupling, a narrow gap in r²SCAN of a compound of Sb, Te, Hg or Tl can be too wide as well as too narrow."]}, "run_times": {"this_property": ["Our DFT code, r²SCAN single point (12 atoms, 48 k-points): 12 s on 4 vCPUs (AMD EPYC).", "Our DFT code, HSE06 single point with band energies (12 atoms, 72 k-points, bands at 8 k-points): 4.6 min on 16 vCPUs (AMD EPYC).", "Our DFT code, HSE06 single point (12 atoms, 72 k-points): 1.9 min on 16 vCPUs (AMD EPYC).", "Our DFT code, r²SCAN single point with band energies (12 atoms, 96 k-points, bands at 4 k-points): 15 s on 4 vCPUs (AMD EPYC).", "Our DFT code, r²SCAN DFPT Γ-point phonons, permittivity and Born charges with their ground state (12 atoms, 180 k-points, further k-points of its own for the field's response): 4.6 min on 16 vCPUs (Intel Xeon).", "pydefect, finite-size charge corrections, 10 runs: 2 to 3 s each on 4 vCPUs (AMD EPYC), summing to 29 s.", "Its runs, timed or not, include those on the perfect crystal, and the semilocal search for the defect's structures."]}}